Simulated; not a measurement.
{"formula": "Ga2Se3", "space_group": "I4_1md", "property": "Raman spectrum", "method": {"name": "harmonic modes at Γ, from force constants by displacements in r²SCAN+rVV10, and Born charges and Raman tensors by perturbation theory in r²SCAN, with Placzek's formula for a powder's areas at 532 nm and 300 K, off resonance", "program": "The DFT code, with our own scripts for the modes, their symmetries and their areas", "known_error": "In our tests on 40 insulators, half of 110 measured Raman lines were met within 1.4%, and nine in ten within 7%; the line of largest area was the one that is measured strongest in 8 of 10 crystals (whose spectra we took from memory), and no efficiency was set against a measured one."}, "notes": ["Strongest means of largest area. Widths aren't calculated, and a narrow line may stand taller.", "Only a few kinds of bond are examined in naming a mode's motion, so it may also stretch others.", "Stability away from Γ wasn't calculated.", "The remaining notes are on the crystal's structure and ground state.", "The gap in r²SCAN+rVV10 is typically 20 to 30% too narrow, by our tests."], "caution": "Some of these results are doubtful; see the notes after them.", "structure": {"cell": {"a": 7.072, "c": 10.95}, "sites": [["Ga", "8b", 0, 0.2328, 0], ["Se", "4a", 0, 0, 0.6212], ["Se", "8b", 0, 0.2454, 0.22]], "relaxed_in": "r²SCAN+rVV10", "starting_structure": "a calculated one from the Open Quantum Materials Database"}, "values": {"lines_allowed_by_symmetry": 18, "strongest_line_cm-1": 186, "strongest_line_percent_of_area": 62, "strongest_line_efficiency_1e-9_per_cm_per_sr": 1800, "total_efficiency_1e-9_per_cm_per_sr": 2900, "lines": [{"frequency_cm-1": 51, "symmetry": "E", "area_percent_of_strongest": 7, "kinetic_energy_and_motion": "Se 92%"}, {"frequency_cm-1": 53, "symmetry": "B2", "area_percent_of_strongest": 3, "kinetic_energy_and_motion": "Se 55%, Ga 45%"}, {"frequency_cm-1": 65, "symmetry": "E", "area_percent_of_strongest": "<1", "kinetic_energy_and_motion": "Se 51%, Ga 49%"}, {"frequency_cm-1": 81, "symmetry": "B1", "area_percent_of_strongest": "<1", "kinetic_energy_and_motion": "Se 69%, Ga 31%"}, {"frequency_cm-1": 85, "symmetry": "E", "area_percent_of_strongest": "<1", "kinetic_energy_and_motion": "Se 69%, Ga 31%"}, {"frequency_cm-1": 127, "symmetry": "A1", "area_percent_of_strongest": 7, "kinetic_energy_and_motion": "Se 59%, Ga 41%"}, {"frequency_cm-1": 168, "symmetry": "B1", "area_percent_of_strongest": 3, "kinetic_energy_and_motion": "Se 77%, Ga 23%"}, {"frequency_cm-1": 184, "symmetry": "B2", "area_percent_of_strongest": 1, "kinetic_energy_and_motion": "Ga 55%, Se 45%; stretches Ga–Se"}, {"frequency_cm-1": 186, "symmetry": "A1", "area_percent_of_strongest": 100, "kinetic_energy_and_motion": "Se 94%"}, {"frequency_cm-1": 187, "symmetry": "E", "area_percent_of_strongest": 10, "kinetic_energy_and_motion": "Se 75%, Ga 25%"}, {"frequency_cm-1": 213, "symmetry": "B1", "area_percent_of_strongest": 2, "kinetic_energy_and_motion": "Se 90%"}, {"frequency_cm-1": 214, "symmetry": "E", "area_percent_of_strongest": 6, "kinetic_energy_and_motion": "Se 67%, Ga 33%; stretches Ga–Se"}, {"frequency_cm-1": 230, "symmetry": "A1", "area_percent_of_strongest": 7, "kinetic_energy_and_motion": "Se 59%, Ga 41%; stretches Ga–Se"}, {"frequency_cm-1": 240, "symmetry": "E", "area_percent_of_strongest": 3, "kinetic_energy_and_motion": "Ga 56%, Se 44%; stretches Ga–Se"}, {"frequency_cm-1": 255, "symmetry": "B1", "area_percent_of_strongest": 5, "kinetic_energy_and_motion": "Ga 75%, Se 25%; stretches Ga–Se"}, {"frequency_cm-1": 277, "symmetry": "E", "area_percent_of_strongest": 1, "kinetic_energy_and_motion": "Ga 61%, Se 39%; stretches Ga–Se"}, {"frequency_cm-1": 290, "symmetry": "B1", "area_percent_of_strongest": 3, "kinetic_energy_and_motion": "Ga 61%, Se 39%; stretches Ga–Se"}, {"frequency_cm-1": 307, "symmetry": "A1", "area_percent_of_strongest": 3, "kinetic_energy_and_motion": "Ga 74%, Se 26%; stretches Ga–Se"}], "optical_modes_by_where_symmetry_allows_them": {"Raman": "5B1 + 2B2", "Raman and infrared": "4A1 + 7E", "neither Raman nor infrared": "2A2"}, "mean_electronic_permittivity": 5.59}, "measured": ["Measured on Ga2Se3 (phase not stated): electronic permittivity 8.9."], "ground_state": {"method": "r²SCAN+rVV10", "program": "dft", "energy_above_hull_meV_per_atom": 27, "magnetic_order": "none"}, "notes_on_the_results": {"notes": ["In the vibration at 186 cm⁻¹, with the largest move of an atom taken as 0.1 Å, the first-order changes of length include +0.02 to +0.08 Å for Ga–Se (2.36 to 2.46 Å long, and changing most at 2.41).", "For the three strongest lines, the sites with at least 15% of the kinetic energy are: Se2 (59%) and Se1 (35%) in the A1 line at 186 cm⁻¹; Se2 (59%), Ga (25%) and Se1 (16%) in the E line at 187 cm⁻¹; Se2 (59%) and Ga (41%) in the A1 line at 230 cm⁻¹. An element's sites are numbered in the structure's order.", "With a least direct gap of only 2.30 eV in r²SCAN+rVV10, the Raman strengths are rough, and in our test a gap of 1.2 eV gave ZnO the wrong strongest line. They grow fast as a gap narrows, so any error in the gap shows in them, and a laser of 2.33 eV that is near the real gap, or above it, gives other strengths, by resonance.", "Polar modes are given at their transverse frequencies, with only the Raman area that is scattered within about 15 cm⁻¹ of those. Their longitudinal and oblique waves scatter at other frequencies, up to 315 cm⁻¹, and are left out of the lines, the total and the shares.", "The remaining notes are on the crystal's structure and ground state.", "The crystal lies 27 meV per atom above another structure of this formula, a measured one (COD 2020137) in space group Cc."]}, "run_times": {"this_property": ["r²SCAN+rVV10 finite-difference Γ-point phonons with their ground state (10 atoms, 75 k-points): 52 s on 16 vCPUs (AMD EPYC).", "r²SCAN DFPT permittivity and Born charges with their ground state (10 atoms, 75 k-points, further k-points of its own for the field's response): 41 s on 16 vCPUs (AMD EPYC).", "r²SCAN DFPT Raman tensors and χ⁽²⁾ with their ground state (10 atoms, 4×4×4 k-mesh, 7×7×7 k-mesh for the density and further k-points of its own for the field's response): 5.5 min on 16 vCPUs (AMD EPYC).", "Together these used 1.9 vCPU-hours."]}}